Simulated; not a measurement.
{"formula": "ScMgPtCu", "space_group": "F-43m", "property": "orbital make-up of the electronic states", "method": {"name": "r²SCAN, with Löwdin's projections of the states", "program": "our DFT code", "known_error": "In our tests on 61 crystals, our DFT code and VASP agreed within 0.05 eV on a centre and 1 point on a share nine times in ten, but another choice of orbitals often changes a share by 10 to 60% of itself, and typically moves a centre by 0.1 eV, or by 0.3 for an early metal's d and 0.7 for a metal's p."}, "notes": ["Our DFT code projects the states on free atoms' orbitals, made orthogonal by Löwdin's method, and our own script averages over energy, so counts and shares are approximate.", "A shell's centre is the mean energy of the middle 80% of its filled states, over all its element's atoms, and its marks are the means around their 10% and 90% points. Its count includes its share of the bonds, so a formally empty shell has one too.", "Energies are from the Fermi level, and states are counted down to −12 eV, or −17 for Sc 3d. A shell may have gaps between its marks, so its centre is a mean and needn't be a level. Weight in a distant band can pull a mark far out, and the centre too.", "Densities of states are of both spins, and are converged to about 5%, except beside narrow peaks and in dips. Those at the Fermi level are averaged over about 0.1 eV, so beside a steep edge they take in its tail.", "The d shell of Sc is wide enough to take in part of the neighbours' states, so its weight in the filled states and at the Fermi level can be too high.", "These states are calculated without spin–orbit coupling, which would split Pt 5d."], "caution": "Some of these results are doubtful; see the notes after them.", "structure": {"cell": {"a": 6.393}, "sites": [["Sc", "4a", 0, 0, 0], ["Mg", "4b", 0.5, 0.5, 0.5], ["Pt", "4c", 0.25, 0.25, 0.25], ["Cu", "4d", 0.75, 0.75, 0.75]], "relaxed_in": "r²SCAN", "starting_structure": "a calculated one from the Alexandria database"}, "values": {"filled_shells": {"Sc 3d": {"electrons_per_atom": 2.0, "centre_eV": -2.49, "lower_mark_eV": -4.8, "upper_mark_eV": -0.2}, "Pt 5d": {"electrons_per_atom": 9.2, "centre_eV": -3.64, "lower_mark_eV": -4.6, "upper_mark_eV": -2.4}, "Cu 3d": {"electrons_per_atom": 9.8, "centre_eV": -3.14, "lower_mark_eV": -4.0, "upper_mark_eV": -2.5}}, "states_at_the_fermi_level_per_eV_per_atom": 0.53, "mean_states_per_eV_per_atom_in_ranges_from_the_fermi_level": {"−1.5 to 0 eV": 0.39, "−0.3 to 0 eV": 0.6, "0 to 0.3 eV": 0.5, "0 to 1.5 eV": 0.42}, "shares_at_the_fermi_level_percent": {"Sc 3d": 45, "Pt 5d": 9, "Cu 3d": 5, "the rest": 42}, "states_at_the_fermi_level_per_eV_per_atom_of_its_element": {"Sc 3d": 0.94, "Pt 5d": 0.19, "Cu 3d": 0.095}}, "ground_state": {"method": "r²SCAN", "program": "our DFT code", "energy_above_hull_meV_per_atom": 25, "magnetic_order": "none"}, "notes_on_the_results": {"notes": ["Within 1.5 eV of the Fermi level the density of states, per eV and atom and averaged over about 0.1 eV, is highest (0.62) at −0.20 eV. It stays above half of that from −0.83 to +1.03 eV. Within 1.5 eV of the Fermi level it is lowest (0.17) at +1.20 eV.", "The rest of the states lies in shells that aren't named, such as most elements' outer s, or in no orbital, as between the atoms. At the Fermi level it is so large that the named shells are a poor description. Most metals' empty p shells aren't projected on, so their neighbours' counts and shares take in part of that weight."]}, "run_times": {"this_property": ["Our DFT code, r²SCAN single point with density of states (4 atoms, 10×10×10 k-mesh, 18×18×18 k-mesh for the density of states): 19 s on 4 vCPUs (AMD EPYC)."]}}